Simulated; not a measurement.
{"formula": "Ba2(Se2O5)(SeO3)", "space_group": "P-1", "property": "large polarons", "method": {"name": "r²SCAN, by Fröhlich's model and Feynman's solution of it, from the band masses, the Born charges and the vibrations at Γ", "program": "dft", "known_error": "In our tests on six simple semiconductors and halides, the electrons' coupling lay within 20% of the value that follows from measurements in five (listed by Devreese, arXiv:cond-mat/0004497) and was half of it in CuCl (whose measured phonon we took from memory), and holes, edges of d or f bands and compounds of Pb, Bi or Po weren't tested."}, "notes": ["The remaining notes are on the crystal's structure and ground state.", "The gap in r²SCAN is typically 20 to 30% too narrow, by our tests."], "caution": "Some of these results are doubtful; see the notes after them.", "values": {"electron_frohlich_coupling": null, "electron_polaron_binding_meV": null, "electron_polaron_mass_m_e": null, "hole_frohlich_coupling": null, "hole_polaron_binding_meV": null, "hole_polaron_mass_m_e": null, "mean_longitudinal_polar_phonon_meV": null}, "structure": {"cell": {"a": 5.929, "b": 9.004, "c": 9.811, "alpha": 94.48, "beta": 95.78, "gamma": 105.14}, "sites": [["Ba", "2i", 0.1732, 0.3079, 0.0262], ["Ba", "2i", 0.2625, 0.543, 0.6465], ["Se", "2i", 0.1415, 0.1563, 0.3981], ["Se", "2i", 0.3395, 0.945, 0.836], ["Se", "2i", 0.3536, 0.6794, 0.2446], ["O", "2i", -0.1061, 0.0204, 0.2919], ["O", "2i", 0.0192, 0.2875, 0.4653], ["O", "2i", 0.0724, 0.5791, 0.1798], ["O", "2i", 0.2368, 0.7575, 0.855], ["O", "2i", 0.2681, 0.0347, 0.9728], ["O", "2i", 0.3027, 0.2431, 0.2818], ["O", "2i", 0.4001, 0.6173, 0.4001], ["O", "2i", 0.509, 0.5823, 0.1491]], "relaxed_in": "r²SCAN", "starting_structure": "a guess, made by putting other elements into another crystal's structure, and relaxing or resizing it with learned potentials"}, "ground_state": {"method": "r²SCAN", "program": "dft", "energy_above_hull_meV_per_atom": 31, "magnetic_order": "none"}, "notes_on_the_results": {"notes": ["A vibration at Γ is too near zero to tell whether the crystal would distort. It lies at 10i cm⁻¹, and its kinetic energy is 55% O and 40% Se. The model can't be solved with that vibration. ε∞, which doesn't depend on the vibrations, is 2.95.", "The remaining notes are on the crystal's structure and ground state.", "The crystal's relaxation moved far from the starting structure."]}, "run_times": {"this_property": ["r²SCAN DFPT Γ-point phonons, permittivity and Born charges with their ground state (26 atoms, 24 k-points, further k-points of its own for the field's response): 1.7 min on 16 vCPUs (Intel Xeon).", "r²SCAN single point with band energies, 3 runs (26 atoms, 24 k-points): from 7 s (bands at 1 k-point) to 89 s (bands at 189 k-points) on 16 vCPUs, summing to 2.4 min.", "Together these used 66 vCPU-minutes."]}}